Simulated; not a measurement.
{"formula": "Zn3P2S8", "space_group": "P-4n2", "property": "point defect", "of": {"defect": "Al on Zn's site", "site": ["Zn", "4h", 0, 0.5, 0.0154]}, "method": {"name": "HSE06 supercell at one k-point, with the atoms held where r²SCAN left them after a search in PBEsol, and corrected for its size", "program": "VASP 6.6.1, with our DFT code for the band gap and the permittivities, and pydefect 0.10.1 for the correction"}, "notes": ["This Al has its usual valence at a charge of +1, so at −2 and −3 the last electrons may be trapped on the host's atoms beside it. Only the nearest neighbours are listed, so longer bonds may be left out.", "The remaining notes are on the crystal's structure and ground state.", "The gap in r²SCAN is typically 20 to 30% too narrow, by our tests."], "caution": "Some of these results are doubtful; see the notes after them.", "values": {"host_band_gap_eV": 3.46, "stable_charges": [1, -1, -2, -3], "transition_levels": [{"charges": "+1/-1", "above_valence_band_eV": 2.42, "below_conduction_band_eV": 1.03}, {"charges": "-1/-2", "above_valence_band_eV": 3.19, "below_conduction_band_eV": 0.27}, {"charges": "-2/-3", "above_valence_band_eV": 3.43, "below_conduction_band_eV": 0.02}]}, "structure": {"cell": {"a": 7.833, "c": 9.096}, "sites": [["Zn", "2a", 0, 0, 0], ["Zn", "4h", 0, 0.5, 0.0154], ["P", "4f", 0.2423, 0.2577, 0.25], ["S", "8i", 0.0235, 0.7485, 0.8622], ["S", "8i", 0.0312, 0.237, 0.3749]], "relaxed_in": "r²SCAN", "starting_structure": "a measured one from the Crystallography Open Database"}, "ground_state": {"method": "r²SCAN", "program": "our DFT code", "energy_above_hull_meV_per_atom": 0, "magnetic_order": "none"}, "notes_on_the_results": {"notes": ["Charges from +1 to −3 were calculated, in a supercell of 52 atoms whose images lie 11.1 Å apart. There, at one mean-value k-point, away from Γ, VASP relaxed 21 defect structures with PBEsol, and then, with r²SCAN, the best at each charge that the defect held. A relaxation stops, often at its first step in the second functional, once it is predicted to gain under 4 meV more in the first or 8 meV in the second, and that gain is counted. One that runs out of steps may have up to 50 meV left. The size correction (after Kumagai and Oba) uses a static permittivity of 8.0 to 9.2 by axis. Of two sites it is on the one that is lowest at a charge of +1, by 0.15 eV in PBEsol. Its other charges were started only there, and on another site its levels may differ.", "VASP then ran HSE06 on five of the defect's structures and on the perfect cell, with the atoms held. Those are the states that were stable in r²SCAN or might become so, and the hybrid hasn't tested any other charge. The valence-band top is the perfect cell's highest level, moved by r²SCAN's step from its k-point to the true top, and the gap of 3.5 eV is HSE06's by our DFT code.", "As the Fermi level rises through the gap, the defect's charge goes from +1 to −1, then −2, then −3. (+1/−1) lies 2.42 eV above the valence-band top and 1.03 eV below the conduction-band bottom. It takes more than one electron at once (negative U), and there the charge 0 lies 0.21 eV higher. (−1/−2) lies 3.19 eV above the valence-band top and 0.27 eV below the conduction-band bottom. (−2/−3) lies 3.43 eV above the valence-band top and 0.02 eV below the conduction-band bottom.", "Counting from the valence-band top, the study from r²SCAN's energies, in the same gap, has (+1/−1) at 2.36 eV; (−1/−2) at 3.02 eV.", "At a charge of +1, it has 4 S at 2.25 to 2.33 Å, where Zn had 4 S at 2.30 to 2.40 Å. At a charge of −1, it has 4 S at 2.14 to 2.41 Å, where Zn had 4 S at 2.30 to 2.40 Å, and lies 0.3 Å off the site, and one Zn atom has moved 1.3 Å towards the defect's site. At a charge of −2, with one unpaired electron and 68% of the atoms' spin on one P and one S, it has 4 S at 2.15 to 2.41 Å, where Zn had 4 S at 2.30 to 2.40 Å, and lies 0.3 Å off the site, and one Zn atom has moved 1.3 Å towards the defect's site. At a charge of −3, it has 4 S at 2.14 to 2.41 Å, where Zn had 4 S at 2.30 to 2.40 Å (of which 1 S is now 4.09 Å away), and lies 1.8 Å off the site, and 4 S atoms have moved 0.7 to 0.8 Å off their sites.", "At a charge of −3 at least one starting structure didn't settle, or rearranged the whole cell, and is left out. That near the conduction-band bottom, and at so high a charge, (−1/−2) and (−2/−3) may not lie in the gap at all, given the error of the correction for the cell's size.", "In the study in r²SCAN, the last electron at a charge of −2 and −3 is bound hardly more deeply, if at all, than one that traps itself in the perfect crystal, which gains 0.42 eV with its self-interaction avoided. So it may belong or pass to the host, and those charges may not be stable. HSE06 often makes so wide a gap too narrow, by a few tenths of an eV or, in the widest, by over 2 eV, so levels may lie further from one edge or both than is given, and one just inside the true gap may be missed."], "on_the_method": {"known_error": "Twenty donors' levels were 0.13 eV from measured ones on average, but the eight deeper than 0.1 eV were 0.3 off and the worst 1.2."}}, "run_times": {"this_property": ["Our DFT code, r²SCAN single point (26 atoms, 3×3×3 k-mesh): 17 s on 4 vCPUs (AMD EPYC).", "Our DFT code, HSE06 single point with band energies (26 atoms, 3×3×3 k-mesh, bands at 1 k-point): 2.6 min on 16 vCPUs (AMD EPYC).", "Our DFT code, r²SCAN single point with band energies (26 atoms, 32 k-points, bands at 4 k-points): 17 s on 4 vCPUs (AMD EPYC).", "Our DFT code, r²SCAN DFPT Γ-point phonons, permittivity and Born charges with their ground state (26 atoms, 36 k-points, further k-points of its own for the field's response): 1.7 min on 16 vCPUs (AMD EPYC).", "pydefect, finite-size charge corrections, 26 runs: 2 to 3 s each on 4 vCPUs, summing to 67 s.", "Its runs, timed or not, include those on the perfect crystal, and the semilocal search for the defect's structures."]}}